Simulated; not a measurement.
{"formula": "Au5Sb", "space_group": "P-62m", "property": "relaxed structure and formation energy", "method": {"name": "r²SCAN", "program": "our DFT code", "known_error": "On alloys and other crystals with few anions or none in our tests, it missed measured formation enthalpies by 0.05 eV per atom and volumes by 1.5% on average. Its competing phases and elements may have used any of our builds. Put on one zero, their energies agreed within 0.13 meV per atom in nine of ten, but about one magnetic run in fifty ended in another state."}, "notes": ["A learned potential took the relaxation's first steps, and DFT finished it. No distortion of lower symmetry was looked for, except any that an order of spins or orbitals brings, so the crystal may be unstable against one.", "The values with spin–orbit coupling rest on a further run, with no atom moved. All the others leave it out. In our tests on six compounds, our DFT code and VASP differed by 0.01 eV per atom on average in the coupling's effect on the formation energy.", "The hull is built from a list of measured and predicted phases of these elements, in the same method. Most of those were relaxed by a learned potential and then loosely by DFT, which in a few left the potential's cell as it was.", "In our tests the cohesive energies of 22 transition metals missed by 0.4 eV per atom on average, and a compound carries its elements' errors in proportion.", "The states at the Fermi level are averaged over about 0.1 eV.", "A label such as Au1 counts that element's sites, in the structure's order.", "The formation energy is relative to fcc Au and rhombohedral Sb.", "Our list of phases has no other structure of this formula, so none was compared."], "values": {"formation_energy_eV_per_atom": 0.068, "energy_above_hull_meV_per_atom": 83, "cohesive_energy_eV_per_atom": 3.21, "band_gap_eV": 0.0, "states_at_fermi_level_per_eV_per_atom": 0.27, "unenhanced_sommerfeld_coefficient_mJ_per_K2_per_mol_of_atoms": 0.65, "density_g_per_cm3": 16.32, "volume_Å3_per_atom": 18.77, "magnetic_order": "none", "formation_energy_with_spin_orbit_eV_per_atom": 0.081, "band_gap_with_spin_orbit_eV": 0.0, "states_at_fermi_level_with_spin_orbit_per_eV_per_atom": 0.29, "dimensions_of_bonding": 3, "is_polar": false, "nearest_neighbours_Å": {"Au–Au": 2.91, "Au–Sb": 2.97}, "neighbours": {"Au1": "9 Au (6 at 2.91 and 3 at 3.04 Å) and 3 Sb at 3.04 Å [anticuboctahedron]", "Au2": "10 Au (4 at 2.91, 4 at 2.99 and 2 at 3.15 Å) and 2 Sb at 2.97 Å [anticuboctahedron]", "Sb": "12 Au (6 at 2.97 and 6 at 3.04 Å) [anticuboctahedron]"}, "lowest_mixture_of_other_formulas": [{"formula": "Au", "share_of_atoms": 0.75}, {"formula": "AuSb2", "space_group": "Pa-3", "share_of_atoms": 0.25, "formation_energy_eV_per_atom": -0.059, "structure_is_from": "the Materials Project"}], "energy_above_that_mixture_meV_per_atom": 83}, "structure": {"cell": {"a": 5.267, "c": 4.686}, "sites": [["Au", "2c", "1/3", "2/3", 0], ["Au", "3g", 0.3455, 0, 0.5], ["Sb", "1a", 0, 0, 0]], "relaxed_in": "r²SCAN", "before_relaxation": {"source": "a calculated one from the Alexandria database", "space_group": "P-62m", "cell": {"a": 5.196, "c": 4.932}, "sites": [["Au", "2c", "1/3", "2/3", 0], ["Au", "3g", 0.34, 0, 0.5], ["Sb", "1a", 0, 0, 0]]}}, "notes_on_the_results": {"notes": ["No lower state came from starting with parallel or opposed spins."]}, "run_times": {"relaxation_and_ground_state": ["The learned potential PET-MAD, first guess at the structure, which DFT may not use (6 atoms): 14 s on 4 vCPUs (Intel Xeon).", "Our DFT code, r²SCAN single point, 8 runs: from 7 s (6 atoms, 392 k-points, light settings) to 24 s (12 atoms, 196 k-points, spin-polarised, light settings) on 4 vCPUs, summing to 98 s.", "Our DFT code, r²SCAN single point, 2 runs (12 atoms, 192 k-points, spin-polarised, light settings): 15 to 17 s each on 16 vCPUs (AMD EPYC).", "Our DFT code, r²SCAN relaxation (6 atoms, 392 k-points, 5 steps): 9 s on 4 vCPUs (Intel Xeon).", "Our DFT code, r²SCAN relaxation (6 atoms, 1,100 k-points, 7 steps): 13 s on 16 vCPUs (AMD EPYC).", "Our DFT code, r²SCAN single point with band energies (6 atoms, 576 k-points, bands at 188 k-points): 16 s on 4 vCPUs (AMD EPYC).", "Our DFT code, r²SCAN single point with density of states (6 atoms, 6×6×6 k-mesh, 12×12×12 k-mesh for the density of states): 14 s on 4 vCPUs (AMD EPYC).", "Our DFT code, r²SCAN+SOC single point with density of states (6 atoms, 6×6×6 k-mesh, 12×12×12 k-mesh for the density of states): 18 s on 16 vCPUs (AMD EPYC).", "Together these used 27 vCPU-minutes."]}}